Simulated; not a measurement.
{"step": "SiH3F* → SiH2F* + H*", "face": "C54-TiSi₂(111)", "about": "Part of a network of reactions for the thermal atomic layer deposition of TiSi2 on itself. The slab was cut from the crystal at rev-vdW-DF2's lattice (a = 4.805, b = 8.267, c = 8.541 Å), and is 6.9 Å thick, with its lowest 42% of atoms held and Si outermost. In rev-vdW-DF2 it had the lowest surface energy of 26 endings of 9 low-index faces that aren't polar, each in its smallest cell, at chemical potentials midway between those of the film's equilibria with its two neighbouring solids. In rev-vdW-DF2's tests of this slab with Cl, CO and an adatom, a finer k-mesh than the energies' moved an energy of adsorption by up to 0.01 eV (1.1%), a wider cell (where the site was the same) by 0.006 eV (0.5%), and more held layers by 0.04 eV (3.5%), where the percentages are of those energies' mean size. The film is taken to be this form of the crystal, though it may grow in another, or be amorphous.", "method": "Plane-wave PAW DFT in our DFT code. rev-vdW-DF2 made the structures and vibrations, from starts that learned potentials proposed, and r²SCAN+rVV10, optB88-vdW and RPBE are single points on those structures. optB88-vdW is close kin to rev-vdW-DF2, so their agreement shows little, and RPBE has no dispersion, so it binds large fragments too weakly. A star marks what is adsorbed. Each fragment is alone in its cell on a clean face, where a film that grows is crowded and rough. Energies are electronic, with no zero-point energy unless they say so. The slab is Ti24Si48, with its lowest 30 atoms held, in a cell of 1.36 nm² by 22.5 Å, with a dipole correction. Its k-mesh is 2×2 shifted for structures and 3×3 for energies, which are extrapolated from a Gaussian smearing of 0.2 eV. Each energy had a search for lower electronic states. rev-vdW-DF2's also tested for a magnet, and the other methods have spin only where it found one. Wavenumbers are with the slab held still, so by the reduced mass the stretch of a bond to one of its atoms is too low, by up to about half where that atom is much the lighter. Reactants and products are each at their lowest found, and apart, from runs that aren't among those timed here. For a metal complex that any cycle doses, a whole silane, H2, O2, O3 and N2O, that is only among the forms in which it lands from the gas. Free molecules and solids were relaxed in rev-vdW-DF2 too, in cells and meshes of their own, and each method has one cutoff for them and the slab. Atoms count as bonded within 1.22 times the sum of their covalent radii plus 0.1 Å, and hollows of different stacking aren't told apart.", "search": "The learned potential PET-MAD began 18 scans and 40 guesses with the bonds half made, and refined the lowest, which it also tried at 24 other places. Another learned potential climbed from 32 copies of the lowest tops. DFT tried 3 of the lowest paths, and a lower one may exist. Moves between sites and conformers are taken to be faster than the step. One calculator jumped between all these structures, which is the likely cause of any warning on its trajectory's energy.", "known_errors": ["Against 15 barriers of small molecules on Ru, Rh, Ir and NiAl, derived from measurements (three are those of functionals that match molecular beams, one of them RPBE), the mean absolute error was 0.41 eV (46% of the mean size) in rev-vdW-DF2, 0.50 (55%) in r²SCAN+rVV10, 0.35 (39%) in optB88-vdW and 0.16 (18%) in RPBE. On average rev-vdW-DF2 put the 7 from the gas 0.56 eV (77%) too low, the 5 splittings on the surface 0.29 eV (31%) too low and the 3 recombinations 0.28 eV (22%) too high. In rev-vdW-DF2, 29 differences between them of over 0.2 eV (0.87 on average) were 58% off, and 86% had the right sign. So rev-vdW-DF2 missed our pass mark (0.2 eV and 25%, with differences under 50% off and 85% right in sign). RPBE met it. Trends between faces are barely tested. No measured case had a halogen, a precursor or a large ligand, or was on Mo or a silicide.", "A random 162 steps were searched again on PET-MAD alone, about three times as hard and from another seed. In rev-vdW-DF2 its top was over 0.1 eV lower (about 14% of a typical barrier) in 24, and that much higher in 11. Only 10 of the lower ones were converged saddles that lead to the products, and those were at most 0.5 eV lower.", "As a test of the program alone, VASP made r²SCAN+rVV10 single points on the same structures for 1099 steps of smaller fragments without spin. Its barriers differed from our DFT code's by a mean 0.004 eV (0.6% of their mean size), and by at most 0.03."], "outcome": "The top is a saddle that was converged on DFT's forces, with a negative curvature along its mode. DFT relaxations from its two sides gave the structures before and after it. Those could stop at 0.05 eV/Å, so either may be a shelf and no true minimum. It's the highest point of a path of several stages, not all of which DFT followed. The saddle's mode hardly changes the reacting Si–H distance, so it's mainly another motion, such as a turn, a slide or an approach to the slab. This stage only stretches the bond past its limit, and the step then ends over a later saddle, 0.01 eV lower in rev-vdW-DF2.", "top_above_the_reactants_eV": {"optB88-vdW": 0.18, "RPBE": 0.27}, "top_above_the_free_molecule_eV": {"r²SCAN+rVV10": -0.27, "optB88-vdW": -0.2, "RPBE": 0.36, "signs": "differ, but only by RPBE's"}, "reaction_energy_eV": {"rev-vdW-DF2": -0.25, "r²SCAN+rVV10": -0.28, "optB88-vdW": -0.25, "RPBE": -0.14, "range": "0.14 eV, 61% of their mean size (0.03 eV without RPBE)", "signs": "agree"}, "rates": {"about": "By transition-state theory, at kT/h over the highest in free energy of the top and the two sides, with no tunnelling, diffusion or count of equivalent paths. Where two fragments meet, a constant is per site, and is to be multiplied by both coverages. The adsorbate's atoms vibrate harmonically on a rigid slab, with imaginary modes and those under 50 cm⁻¹ raised to that, which understates the entropy of what is loosely bound.", "°C": [200, 300, 400], "forward": {"rev-vdW-DF2_zero_point_change_to_the_top_eV": 0.01, "rev-vdW-DF2_prefactor_over_the_top_at_300_°C_per_s": "3.8e+12", "log10_rate_constant_per_s": {"rev-vdW-DF2": [10.0, 10.5, 10.8], "r²SCAN+rVV10": [10.0, 10.4, 10.8], "optB88-vdW": [10.5, 10.9, 11.2], "RPBE": [9.5, 10.1, 10.5], "range": [1.0, 0.8, 0.7], "range_without_RPBE": [0.5, 0.5, 0.4]}}, "backward": {"rev-vdW-DF2_zero_point_change_to_the_top_eV": 0.01, "rev-vdW-DF2_prefactor_over_the_top_at_300_°C_per_s": "1.8e+13", "log10_rate_constant_per_s": {"rev-vdW-DF2": [7.9, 8.9, 9.6], "r²SCAN+rVV10": [7.6, 8.6, 9.3], "optB88-vdW": [8.5, 9.4, 10.0], "RPBE": [8.7, 9.5, 10.1], "range": [1.1, 0.9, 0.8], "range_without_RPBE": [0.9, 0.8, 0.7]}}, "from_the_gas": {"about": "Of an ideal gas that is trapped at every collision, and then either leaves or takes this step, on 15 sites a nm².", "collisions_per_site_and_s_at_10_Pa": [11000.0, 10000.0, 9600.0], "log10_chance_per_collision": {"rev-vdW-DF2": [-1.2, -1.5, -1.6], "r²SCAN+rVV10": [-0.8, -1.1, -1.3], "optB88-vdW": [-1.4, -1.6, -1.8], "RPBE": [-7.4, -6.6, -6.0], "range": [6.6, 5.5, 4.7], "range_without_RPBE": [0.6, 0.5, 0.5]}}}, "in_rev-vdW-DF2": {"apart": {"SiH3F*": "Si to 1 Si and 1 Ti; H to 1 Ti", "SiH2F*": "Si to 1 Si and 1 Ti; H to 1 Ti", "H*": "H to 1 Si and 1 Ti"}, "along_the_path": {"before": {"parting_Si2–H5_Å": 1.68, "bonded": "Si to 1 Si and 1 Ti; H to 1 Ti"}, "top": {"eV_against_the_top_on_the_structures_mesh": 0.0, "parting_Si2–H5_Å": 1.57, "bonded": "Si to 1 Ti; H to 1 Ti"}, "after": {"eV_against_the_top_on_the_structures_mesh": -0.11, "parting_Si2–H5_Å": 1.96, "bonded": "Si to 1 Si and 1 Ti; H to 1 Si and 1 Ti"}}, "at_the_top": {"bonds_to_the_slab_Å": {"Si2–Ti(s)": [3.03], "H5–Ti(s)": [1.86]}, "own_bonds_Å": {"F1–Si2": 1.62, "Si2–H3": 1.49, "Si2–H4": 1.49, "Si2–H5": 1.57}, "bader_charge_e": -0.18, "bader_charges_e": {"F1": -0.88, "Si2": 2.69, "H3": -0.64, "H4": -0.66, "H5": -0.69}, "work_function_eV": {"clean": 4.68, "with_it": 4.63}, "d_band_centre_of_the_bonded_atoms_when_clean_eV": 1.13, "largest_move_of_a_slab_atom_Å": 0.14, "wavenumbers_cm-1": "124i 58 75 93 153 265 571 715 795 817 899 1049 1844 2148 2174", "structure_Å": "F1 0.00 0.00 2.07; Si2 -1.48 -0.65 1.98; H3 -2.22 0.01 3.10; H4 -1.38 -2.12 2.20; H5 -2.63 -0.43 0.94; Ti(s) -2.35 -0.24 -0.89"}}, "run_times": ["a search for a fragment's poses with the learned potential PET-MAD (77 atoms): 250 s on 16 vCPUs (AMD EPYC).", "a search for a step's saddles with the learned potential PET-MAD (77 atoms): 728 s on 16 vCPUs (AMD EPYC).", "rev-vdW-DF2 search for a saddle and its ends in our DFT code, with the learned potential PET-MAD choosing the steps, 4 runs (77 atoms): 137 to 2,621 s each on 16 vCPUs (AMD EPYC).", "rev-vdW-DF2 relaxation of a slab in our DFT code (72 atoms): 25 s on 16 vCPUs (AMD EPYC).", "rev-vdW-DF2 single point on a slab in our DFT code, with a search for lower electronic states, 3 runs (72 to 77 atoms): 15 to 278 s each on 16 vCPUs (AMD EPYC).", "r²SCAN+rVV10 single point on a slab in our DFT code, with a search for lower electronic states, 2 runs (72 to 77 atoms): 68 to 143 s each on 16 vCPUs (AMD EPYC, Intel Xeon).", "optB88-vdW single point on a slab in our DFT code, with a search for lower electronic states, 2 runs (72 to 77 atoms): 23 to 59 s each on 16 vCPUs (AMD EPYC).", "RPBE single point on a slab in our DFT code, with a search for lower electronic states, 2 runs (72 to 77 atoms): 31 to 43 s each on 16 vCPUs (AMD EPYC).", "searches for saddles and their ends with a learned potential, and not DFT (77 atoms): 18 s on one shared H100.", "rev-vdW-DF2 force constants of an adsorbate by finite differences in our DFT code (77 atoms): 381 s on 16 vCPUs (AMD EPYC)."]}